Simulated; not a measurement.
{"formula": "RbCrIO6", "space_group": "C2", "property": "band gap", "method": {"name": "HSE06, without phonons or spin–orbit coupling, but for the values that name the coupling", "program": "dft", "known_error": "In our tests on 44 magnetic insulators of 3d metals, HSE06 missed the measured gap, mostly an edge of absorption, by 0.7 eV on average, and was usually too wide."}, "notes": ["Whether the gap is direct is judged in the zone of the magnetic cell, which is twice as large as the crystal's primitive cell and folds its bands.", "Excitations within a partly filled d shell can absorb light far below this gap.", "That is with the moments along c, and is only an estimate, since a magnet's band edges may be other states in the two methods.", "The remaining notes are on the crystal's structure and ground state.", "r²SCAN can choose the wrong magnetic order, or give one to a crystal that really has none."], "values": {"band_gap_eV": 2.95, "gap_type": "indirect, but nearly direct", "least_direct_gap_eV": 2.97, "band_gap_with_spin_orbit_eV": 2.95}, "structure": {"cell": {"a": 5.165, "b": 8.669, "c": 6.369, "beta": 91.27}, "sites": [["Rb", "2a", 0, 0, 0], ["Cr", "2b", 0, 0.6754, 0.5], ["I", "2b", 0, 0.3318, 0.5], ["O", "4c", 0.1123, 0.4971, 0.6684], ["O", "4c", 0.189, 0.1921, 0.6681], ["O", "4c", 0.1979, 0.8023, 0.6698]], "relaxed_in": "r²SCAN", "starting_structure": "a calculated one from the Alexandria database"}, "ground_state": {"method": "r²SCAN", "program": "dft", "energy_above_hull_meV_per_atom": 67, "band_gap_eV": 1.0, "band_gap_with_spin_orbit_eV": 1.0, "magnetic_order": "antiferromagnetic"}, "notes_on_the_results": {"notes": ["Spin–orbit coupling doesn't change the gap in r²SCAN on this structure, and so is taken not to change HSE06's."]}, "run_times": {"this_property": ["HSE06 single point with band energies (18 atoms, 24 k-points, bands at 8 k-points, spin-polarised): 55 s on 16 vCPUs (AMD EPYC)."]}}